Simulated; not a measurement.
{"formula": "CoPd4Au", "space_group": "Pmmm", "property": "magnetic moments under pressure", "method": {"name": "r²SCAN, from cells of slightly less and more volume with the shape and atoms relaxed, at 0 K", "program": "dft", "known_error": "In our tests of r²SCAN on three strongly magnetic metals, the net moment's fall with pressure was within 12% of the measured one in two of them, but three times too small in YFe₂, and in 29 crystals whose d ln m/d ln V was 1 or more, another meta-GGA found no magnetic order in half, and typically differed by a factor of two in the rest."}, "notes": ["The values leave out spin–orbit coupling.", "The remaining notes are on the crystal's structure and ground state.", "r²SCAN puts the magnetic metals Cr, Fe and Co too low in energy beside many of their compounds, so one that has been made can seem unstable, most of all where that element is among its competing phases.", "r²SCAN can give a metal moments that are too large, or that the real one lacks, and can choose the wrong order."], "caution": "Some of these results are doubtful; see the notes after them.", "structure": {"cell": {"a": 2.764, "b": 3.865, "c": 8.372}, "sites": [["Co", "1a", 0, 0, 0], ["Pd", "2q", 0, 0, 0.3232], ["Pd", "2t", 0.5, 0.5, 0.1554], ["Au", "1h", 0.5, 0.5, 0.5]], "relaxed_in": "r²SCAN", "starting_structure": "a calculated one from the Alexandria database"}, "values": {"log_moment_slope_with_log_volume": -0.16, "hydrostatic_bulk_modulus_GPa": 171}, "ground_state": {"method": "r²SCAN", "program": "dft", "energy_above_hull_meV_per_atom": 30, "magnetic_order": "ferromagnetic"}, "notes_on_the_results": {"notes": ["With 2% less and more volume (steps of 0.02 in ln V), and the shape and atoms relaxed, in the same magnetic order, the pressure changes by +3.61 and −3.25 GPa, which is a bulk modulus of 171 GPa. Each 1% of volume changes a by 0.34%, b by 0.31% and c by 0.35%.", "The integral of the spin density's size, which is 0.57 μB per atom, changes by +0.36% when squeezed and by −0.27% when stretched, so d ln m/d ln V is −0.16. The net moment changes by +0.006 and −0.004 μB per formula unit.", "Its elastic constants didn't settle whether the structure is mechanically stable, and these results are for it with its symmetry kept."]}, "run_times": {"this_property": ["r²SCAN relaxation in a fixed cell, 8 runs (6 atoms, 936 k-points, spin-polarised): from 16 s (2 steps) to 29 s (3 steps) on 16 vCPUs (Intel Xeon), summing to 2.9 min."]}}